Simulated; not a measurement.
{"formula": "NbV2Se4", "space_group": "C2/m", "property": "band gap", "method": {"name": "HSE06, without phonons or spin–orbit coupling", "program": "dft", "known_error": "In our tests on 44 magnetic insulators of 3d metals, HSE06 missed the measured gap, mostly an edge of absorption, by 0.7 eV on average, and was usually too wide."}, "notes": ["Whether the gap is direct is judged in the zone of the magnetic cell, which is twice as large as the crystal's primitive cell and folds its bands.", "HSE06 can open a false gap in a magnetic chalcogenide, pnictide or intermetallic compound of V, Cr, Fe, Co or Ni that is really a metal, or make a real gap far too wide: in one of our tests three times the measured one.", "The remaining notes are on the crystal's structure and ground state.", "r²SCAN can choose the wrong magnetic order, or give one to a crystal that really has none."], "caution": "The crystal's structure or ground state is in some doubt; see the notes after the results.", "values": {"band_gap_eV": 0.76, "gap_type": "indirect", "least_direct_gap_eV": 0.82}, "structure": {"cell": {"a": 13.747, "b": 3.583, "c": 6.404, "beta": 116.27}, "sites": [["Nb", "2a", 0, 0, 0], ["V", "4i", 0.257, 0, 0.292], ["Se", "4i", 0.118, 0, 0.4512], ["Se", "4i", 0.361, 0, 0.0258]], "relaxed_in": "r²SCAN", "starting_structure": "a calculated one from the Alexandria database"}, "ground_state": {"method": "r²SCAN", "program": "dft", "energy_above_hull_meV_per_atom": 104, "band_gap_eV": 0.19, "magnetic_order": "antiferromagnetic"}, "notes_on_the_results": {"notes": ["The remaining notes are on the crystal's structure and ground state.", "In its magnetic order, a distortion strains the crystal by up to 1.2% and shifts atoms by up to 0.04 Å, which is averaged out in the structure that is given.", "Calculated moments can open a gap as narrow as this crystal's in one that is really a metal, as r²SCAN's do in TaSe₂, though a real gap may also be wider."]}, "run_times": {"this_property": ["HSE06 single point with band energies, 4 runs (14 atoms, 36 k-points, spin-polarised): from 40 s (bands at 11 k-points) to 1.9 min (bands at 14 k-points) on 16 vCPUs, summing to 5.5 min.", "PBEsol+U single point, 5 runs (14 atoms, 8 k-points, spin-polarised): 10 to 17 s each on 4 vCPUs (Intel Xeon), summing to 64 s.", "PBEsol+U search for the lowest filling of the orbitals (14 atoms, 8 k-points, spin-polarised, light settings): 2.0 min on 4 vCPUs (Intel Xeon).", "Together these used 1.7 vCPU-hours."]}}